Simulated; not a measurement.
{"formula": "Ni4ZnGa", "space_group": "C2/m", "property": "orbital make-up of the electronic states", "method": {"name": "r²SCAN, with Löwdin's projections of the states", "program": "our DFT code", "known_error": "In our tests on 61 crystals, our DFT code and VASP agreed within 0.05 eV on a centre and 1 point on a share nine times in ten, but another choice of orbitals often changes a share by 10 to 60% of itself, and typically moves a centre by 0.1 eV, or by 0.3 for an early metal's d and 0.7 for a metal's p."}, "notes": ["Our DFT code projects the states on free atoms' orbitals, made orthogonal by Löwdin's method, and our own script averages over energy, so counts and shares are approximate.", "A shell's centre is the mean energy of the middle 80% of its filled states, over all its element's atoms, and its marks are the means around their 10% and 90% points. Its count includes its share of the bonds, so a formally empty shell has one too.", "In our tests against measurement (in arXiv:1505.05245 and arXiv:2007.11150), r²SCAN put the d states of Zn and Cd 1.6 to 3.2 eV too high.", "Energies are from the Fermi level, and states are counted down to −12 eV, or −17 for Zn 3d, Ga 4s and Ga 4p. A shell may have gaps between its marks, so its centre is a mean and needn't be a level. Weight in a distant band can pull a mark far out, and the centre too.", "Densities of states are of both spins, and are converged to about 5%, except beside narrow peaks and in dips. Those at the Fermi level are averaged over about 0.1 eV, so beside a steep edge they take in its tail.", "The rest of the states lies in shells that aren't named, such as most elements' outer s, or in no orbital, as between the atoms. Most metals' empty p shells aren't projected on, so their neighbours' counts and shares take in part of that weight."], "values": {"filled_shells": {"Ni 3d": {"electrons_per_atom": 8.9, "centre_eV": -1.7, "lower_mark_eV": -3.4, "upper_mark_eV": -0.4}, "Zn 3d": {"electrons_per_atom": 10.0, "centre_eV": -7.41, "lower_mark_eV": -7.8, "upper_mark_eV": -6.8}, "Ga 4s": {"electrons_per_atom": 1.2, "centre_eV": -7.75, "lower_mark_eV": -10.5, "upper_mark_eV": -3.6}, "Ga 4p": {"electrons_per_atom": 2.6, "centre_eV": -4.48, "lower_mark_eV": -8.3, "upper_mark_eV": -1.6}}, "states_at_the_fermi_level_per_eV_per_atom": 0.65, "mean_states_per_eV_per_atom_in_ranges_from_the_fermi_level": {"−1.5 to 0 eV": 1.88, "−0.3 to 0 eV": 1.22, "0 to 0.3 eV": 0.54, "0 to 1.5 eV": 0.4}, "shares_at_the_fermi_level_percent": {"Ni 3d": 80, "Ga 4p": 6, "Ga 4s": 2, "the rest": 12}, "states_at_the_fermi_level_per_eV_per_atom_of_its_element": {"Ni 3d": 0.78, "Zn 3d": 0.017, "Ga 4s": 0.062, "Ga 4p": 0.23}}, "structure": {"cell": {"a": 8.375, "b": 2.596, "c": 6.806, "beta": 113.93}, "sites": [["Ni", "4i", 0.3319, 0, 0.1678], ["Ni", "4i", 0.3353, 0, 0.6657], ["Zn", "2a", 0, 0, 0], ["Ga", "2c", 0, 0, 0.5]], "relaxed_in": "r²SCAN", "starting_structure": "a calculated one from the Alexandria database"}, "ground_state": {"method": "r²SCAN", "program": "our DFT code", "energy_above_hull_meV_per_atom": 86, "magnetic_order": "none"}, "notes_on_the_results": {"notes": ["Within 1.5 eV of the Fermi level the density of states, per eV and atom and averaged over about 0.1 eV, is highest (2.96) at −0.40 eV. It stays above half of that from −1.88 to −0.18 eV, which reaches beyond those 1.5 eV. Within 1.5 eV of the Fermi level it is lowest (0.30) at the upper end of that range."]}, "run_times": {"this_property": ["Our DFT code, r²SCAN single point with density of states (6 atoms, 15×15×15 k-mesh, 27×27×27 k-mesh for the density of states): 76 s on 16 vCPUs (AMD EPYC)."]}}